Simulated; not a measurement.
{"material": "Fm-3m InTe(100) on P4₂/mnm V₈N(100)", "family": "joints between two conductors", "design": {"substrate": "V8N", "film": "InTe", "fit": 1}, "method": "One abrupt interface between two stoichiometric slabs in vacuum, at 0 K, with the film strained to the substrate. Each crystal was relaxed beforehand in r²SCAN+rVV10 in VASP. The learned potential PET-MAD ranked its faces and endings, and with D3 chose the arrangement, and but for a ferromagnet set the film's thinning and inner displacements and each slab's far face, which DFT holds as they are. r²SCAN+rVV10 in our DFT code (PAW, 480 eV, dipole correction) relaxed up to 6 Å on each side of the interface, and the same atoms of each slab alone, for up to three pairs of endings. The values are those of the pair with the highest work of separation less what its two cuts cost in the potential.", "check_against_measurements": {"summary": "The works were compared with published values for 30 pairs. The 6 pairs of solid elements, whose values rest on estimated surface energies, were 0.27 J/m² off (root mean square), but the 24 of a metal on a carbide, nitride or boride, mostly measured as liquid drops and then raised by 28% (the median by which the solid metals' calculated surface energies exceed their liquids' measured surface tensions), were 1.3 J/m² too high on average, and their differences hardly beat predicting none (1.15 against 1.26 J/m²). The work functions of 41 faces, nearly all of elements, were 0.31 eV off, and 0.11 eV too low on average. Works between other compounds, and the distance, are unchecked. About a fifth of the library was added after this comparison: most of its magnets, ordered alloys and semimetals, every crystal of over 24 atoms, and those with Pr, Nd or a noble gas.", "properties": {"work of separation": {"bar": "missed, with an error in a change of 1.18 J/m², against a bar of 0.45 and 1.44 for predicting no change", "least_change_taken_as_resolved": "1.45 J/m²"}, "contact potential": {"bar": "missed, with an error in a change of 0.41 eV, against a bar of 0.30 and 0.82 for predicting no change", "least_change_taken_as_resolved": "0.45 eV"}}}, "known_limit": "Where a line on other endings gives only their values, their warnings weren't printed. Such an ending may have a field, charge in its bands, next to no gap or rearranged atoms, as about half of those in a test of junctions did.", "warnings": ["Nothing tests whether the two crystals would react, or whether this interface could be grown. Other faces, endings or oxygen contents can give very different values."], "substrate": {"formula": "V8N", "space_group": "P4_2/mnm", "lattice_lengths_A": [8.673, 8.673, 2.954], "face": "(100)", "cells_in_the_ending": 1, "outer_planes_before_relaxing": "V₂, V₂ at 0.4 Å, N at 1.4 Å, V₃ at 2.4 Å", "bare_work_function_eV": 4.86}, "film": {"formula": "InTe", "space_group": "Fm-3m", "lattice_lengths_A": [6.197, 6.197, 6.197], "face": "(100)", "cells_in_the_ending": 1, "outer_planes_before_relaxing": "InTe, InTe at 3.1 Å", "bare_work_function_eV": 4.39}, "fit": "4 cells of InTe(100) on 3 of V₈N(100), with [01-1] along [010], in 76.9 Å² and 113 atoms; the film is strained by +1.1% and −1.1% in the plane and +0.2% along its normal", "values": {"work_of_separation_J_per_m2": 2.68, "shortest_distance_across_A": 2.65, "contact_potential_eV": -0.47}, "standard_errors": {}, "definitions": {"work_of_separation_J_per_m2": "The energy to part the interface into two relaxed slabs, with the film still strained.", "shortest_distance_across_A": "The shortest distance between an atom of the substrate and one of the film.", "contact_potential_eV": "The film's work function less the substrate's, on the bare faces that join."}, "search": ["the learned potential PET-MAD, with D3's dispersion, relaxed 30 placings of 3 pairs of endings, and has a work of separation of 2.69 J/m² for this one", "V₈N ends, before relaxing and in one cell of its face, in V₂, V₂ at 0.4 Å, N at 1.4 Å, V₃ at 2.4 Å", "InTe ends, before relaxing and in one cell of its face, in InTe, InTe at 3.1 Å"], "other_endings": ["in the same DFT with V₈N ending in V₂, V₂ at 2.0 Å, V₂ at 2.2 Å, which ranks 0.25 J/m² behind: contact potential +0.43 eV and work of separation 2.67 J/m²", "in the same DFT with V₈N ending in V₂, N at 1.0 Å, V₃ at 2.0 Å, V at 2.4 Å, which ranks 0.63 J/m² behind: contact potential +0.40 eV and work of separation 2.30 J/m²"], "bonding": "shortest distance across 2.65 Å (In–V, the film's atom first); contacts within 1.17 times their covalent radii and 0.7 Å of both atoms' shortest: In–V 15.6 per nm² at 2.65–3.20 Å, Te–V 18.2 per nm² at 2.65–3.35 Å", "structure": {"cell_A": [[0.0, 8.673, 0.0], [-8.861, 0.0, 0.0], [0.0, 0.0, 36.0]], "symbols": "V V V V N V V V V V V V V N V V V V V V V V N V V V V V V V V N V V V V V V V V N V V V V V V V V N V V V V V V V V N V V V V V V V V N V V V V V V V V N V V V V In Te In Te In Te In Te In Te In Te In Te In Te In Te In Te In Te In Te In Te In Te In Te In Te", "substrate_atoms": 81, "positions_from_the_learned_potential_A": [[-5.91, 7.17, 6.57], [-4.43, 5.37, 6.99], [-5.91, 3.3, 7.06], [-4.43, 1.16, 7.21], [-5.91, 8.62, 7.81], [-4.43, 7.68, 8.89], [-5.91, 5.48, 8.99], [-4.43, 3.35, 9.08], [-5.91, 1.3, 9.28], [-4.43, 5.71, 10.94], [-5.91, 7.68, 11.16], [-4.43, 1.1, 11.28], [-5.91, 3.36, 11.3], [-4.43, 4.34, 12.27], [-5.91, 5.32, 13.26], [-4.43, 7.59, 13.26], [-5.9, 1.01, 13.39], [-4.43, 2.99, 13.64], [-5.91, 7.37, 15.22], [-4.43, 5.33, 15.47], [-5.9, 3.24, 15.62], [-4.43, 1.04, 15.63], [-5.9, 0.04, 16.64], [-4.43, 7.57, 17.29], [-5.92, 5.46, 17.54], [-4.43, 3.41, 17.78], [-5.89, 1.4, 17.95], [-2.96, 7.17, 6.57], [-1.48, 5.37, 6.99], [-2.96, 3.3, 7.06], [-1.48, 1.16, 7.21], [-2.96, 8.62, 7.81], [-1.48, 7.68, 8.89], [-2.95, 5.48, 8.99], [-1.48, 3.35, 9.08], [-2.96, 1.3, 9.28], [-1.48, 5.71, 10.94], [-2.95, 7.68, 11.16], [-1.48, 1.1, 11.28], [-2.95, 3.36, 11.3], [-1.48, 4.34, 12.27], [-2.95, 5.32, 13.26], [-1.48, 7.58, 13.27], [-2.96, 1.01, 13.39], [-1.48, 2.97, 13.62], [-2.94, 7.37, 15.22], [-1.48, 5.32, 15.46], [-2.95, 3.24, 15.62], [-1.47, 0.98, 15.63], [-2.95, 0.04, 16.64], [-1.49, 7.61, 17.48], [-2.93, 5.46, 17.54], [-1.44, 3.31, 17.66], [-2.97, 1.41, 17.95], [-0.01, 7.17, 6.57], [-7.39, 5.37, 6.99], [-0.0, 3.3, 7.06], [-7.39, 1.16, 7.21], [-0.0, 8.62, 7.81], [-7.39, 7.68, 8.89], [-8.86, 5.48, 8.99], [-7.39, 3.35, 9.08], [-0.0, 1.3, 9.28], [-7.38, 5.71, 10.94], [-8.86, 7.68, 11.16], [-7.38, 1.1, 11.28], [0.0, 3.36, 11.3], [-7.38, 4.34, 12.27], [-0.0, 5.32, 13.25], [-7.38, 7.58, 13.27], [-8.86, 0.99, 13.39], [-7.38, 2.97, 13.62], [-8.86, 7.33, 15.23], [-7.37, 5.32, 15.45], [-8.86, 3.18, 15.57], [-7.39, 0.98, 15.63], [-8.86, 8.67, 16.64], [-7.37, 7.6, 17.47], [-8.85, 5.37, 17.39], [-7.41, 3.31, 17.66], [-8.85, 1.23, 18.09], [-2.24, 0.14, 29.15], [-4.45, 6.65, 29.43], [-4.45, 6.65, 26.31], [-2.24, 0.14, 26.13], [-2.09, 0.1, 23.11], [-4.43, 6.77, 22.72], [-4.4, 6.8, 19.85], [-1.71, 0.13, 19.92], [-2.24, 4.47, 29.15], [-4.45, 2.31, 29.43], [-4.45, 2.31, 26.31], [-2.24, 4.48, 26.13], [-2.34, 4.49, 23.09], [-4.44, 2.15, 23.09], [-4.44, 1.64, 20.33], [-2.71, 4.14, 19.88], [-6.67, 0.14, 29.15], [-0.02, 6.65, 29.43], [-0.02, 6.65, 26.31], [-6.67, 0.14, 26.13], [-6.79, 0.1, 23.11], [-0.01, 6.54, 22.89], [-0.02, 6.23, 19.91], [-7.13, 0.11, 19.92], [-6.67, 4.47, 29.15], [-0.02, 2.31, 29.43], [-0.02, 2.31, 26.31], [-6.67, 4.48, 26.13], [-6.53, 4.5, 23.09], [-0.01, 2.43, 22.96], [-8.85, 3.01, 20.18], [-6.14, 4.16, 19.88]], "relaxed_positions_A": [[-5.91, 7.17, 6.57], [-4.43, 5.37, 6.99], [-5.91, 3.3, 7.06], [-4.43, 1.16, 7.21], [-5.91, 8.62, 7.81], [-4.43, 7.68, 8.89], [-5.91, 5.48, 8.99], [-4.43, 3.35, 9.08], [-5.91, 1.3, 9.28], [-4.43, 5.71, 10.94], [-5.91, 7.68, 11.16], [-4.43, 1.1, 11.28], [-5.91, 3.36, 11.3], [-4.43, 4.34, 12.27], [-5.91, 5.32, 13.25], [-4.43, 7.59, 13.25], [-5.9, 1.0, 13.38], [-4.43, 3.0, 13.65], [-5.93, 7.34, 15.23], [-4.43, 5.32, 15.47], [-5.9, 3.23, 15.63], [-4.43, 1.03, 15.63], [-5.91, 0.02, 16.63], [-4.43, 7.57, 17.3], [-5.92, 5.44, 17.57], [-4.43, 3.36, 17.77], [-5.86, 1.33, 17.98], [-2.96, 7.17, 6.57], [-1.48, 5.37, 6.99], [-2.96, 3.3, 7.06], [-1.48, 1.16, 7.21], [-2.96, 8.62, 7.81], [-1.48, 7.68, 8.89], [-2.95, 5.48, 8.99], [-1.48, 3.35, 9.08], [-2.96, 1.3, 9.28], [-1.48, 5.71, 10.94], [-2.95, 7.68, 11.16], [-1.48, 1.1, 11.28], [-2.95, 3.36, 11.3], [-1.48, 4.34, 12.27], [-2.95, 5.32, 13.25], [-1.47, 7.59, 13.26], [-2.95, 1.0, 13.38], [-1.48, 2.97, 13.63], [-2.93, 7.34, 15.23], [-1.48, 5.29, 15.48], [-2.96, 3.23, 15.63], [-1.46, 1.0, 15.64], [-2.94, 0.02, 16.63], [-1.48, 7.6, 17.51], [-2.94, 5.44, 17.57], [-1.44, 3.31, 17.66], [-2.99, 1.33, 17.98], [-0.01, 7.17, 6.57], [-7.39, 5.37, 6.99], [-0.0, 3.3, 7.06], [-7.39, 1.16, 7.21], [-0.0, 8.62, 7.81], [-7.39, 7.68, 8.89], [-8.86, 5.48, 8.99], [-7.39, 3.35, 9.08], [-0.0, 1.3, 9.28], [-7.38, 5.71, 10.94], [-8.86, 7.68, 11.16], [-7.38, 1.1, 11.28], [0.0, 3.36, 11.3], [-7.38, 4.34, 12.27], [0.0, 5.31, 13.25], [-7.39, 7.59, 13.26], [-8.86, 0.99, 13.39], [-7.38, 2.97, 13.63], [-8.86, 7.31, 15.26], [-7.38, 5.29, 15.48], [-8.86, 3.18, 15.6], [-7.4, 1.0, 15.64], [-8.86, 8.66, 16.66], [-7.38, 7.6, 17.51], [-8.86, 5.39, 17.42], [-7.42, 3.31, 17.66], [-8.86, 1.21, 18.11], [-2.23, 0.17, 29.3], [-4.44, 6.68, 29.58], [-4.44, 6.68, 26.47], [-2.22, 0.17, 26.29], [-2.05, 0.17, 23.19], [-4.43, 6.85, 22.7], [-4.43, 6.74, 19.82], [-1.69, 0.12, 19.95], [-2.23, 4.51, 29.3], [-4.44, 2.34, 29.58], [-4.44, 2.34, 26.47], [-2.22, 4.51, 26.29], [-2.35, 4.56, 23.17], [-4.43, 2.14, 23.15], [-4.43, 1.58, 20.36], [-2.73, 4.07, 19.89], [-6.66, 0.17, 29.3], [-0.01, 6.68, 29.58], [-0.01, 6.68, 26.47], [-6.65, 0.17, 26.29], [-6.82, 0.17, 23.19], [-0.01, 6.61, 23.25], [0.0, 6.2, 19.98], [-7.17, 0.12, 19.95], [-6.66, 4.51, 29.3], [-0.01, 2.34, 29.58], [-0.01, 2.34, 26.47], [-6.65, 4.51, 26.29], [-6.52, 4.56, 23.17], [-0.0, 2.51, 22.99], [-8.86, 3.07, 20.16], [-6.13, 4.07, 19.89]], "largest_force_eV_per_A": 0.078}, "run_times": ["structure search with the learned potential PET-MAD and D3 (113 atoms): 241 s on 16 vCPUs (AMD EPYC).", "r²SCAN+rVV10 relaxation of a slab in our DFT code, 7 runs (32 to 113 atoms): 73 to 517 s each on 16 vCPUs (AMD EPYC, Intel Xeon).", "r²SCAN+rVV10 single point of a slab in our DFT code, 7 runs (32 to 113 atoms): 25 to 325 s each on 16 vCPUs (AMD EPYC, Intel Xeon)."]}